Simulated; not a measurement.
{"formula": "Zn3Al2", "space_group": "Fddd", "property": "relaxed structure and formation energy", "method": {"name": "r²SCAN", "program": "dft", "known_error": "On alloys and other crystals with few anions or none in our tests, it missed measured formation enthalpies by 0.05 eV per atom and volumes by 1.5% on average. Its competing phases and elements may have used any of our builds. Put on one zero, their energies agreed within 0.13 meV per atom in nine of ten, but about one magnetic run in fifty ended in another state."}, "notes": ["A learned potential took the relaxation's first steps, and DFT finished it. No distortion of lower symmetry was looked for, except any that an order of spins or orbitals brings, so the crystal may be unstable against one.", "The hull is built from a list of measured and predicted phases of these elements, in the same method. Most of those were relaxed by a learned potential and then loosely by DFT, which in a few left the potential's cell as it was.", "The states at the Fermi level are averaged over about 0.1 eV.", "A label such as Zn1 counts that element's sites, in the structure's order.", "The formation energy is relative to hcp Zn and fcc Al."], "caution": "Some of these results are doubtful; see the notes after them.", "structure": {"origin_choice": 2, "cell": {"a": 4.508, "b": 9.454, "c": 14.525}, "sites": [["Zn", "8a", 0.125, 0.125, 0.125], ["Zn", "16g", 0.125, 0.125, 0.5277], ["Al", "16g", 0.125, 0.125, 0.3206]], "relaxed_in": "r²SCAN", "before_relaxation": {"source": "a calculated one from the Alexandria database", "space_group": "Fddd", "origin_choice": 2, "cell": {"a": 4.559, "b": 9.503, "c": 14.919}, "sites": [["Zn", "8a", 0.125, 0.125, 0.125], ["Zn", "16g", 0.125, 0.125, 0.5268], ["Al", "16g", 0.125, 0.125, 0.3217]]}}, "values": {"formation_energy_eV_per_atom": 0.065, "energy_above_hull_meV_per_atom": 65, "cohesive_energy_eV_per_atom": 2.25, "band_gap_eV": 0.0, "states_at_fermi_level_per_eV_per_atom": 0.25, "unenhanced_sommerfeld_coefficient_mJ_per_K2_per_mol_of_atoms": 0.59, "density_g_per_cm3": 5.37, "volume_Å3_per_atom": 15.48, "magnetic_order": "none", "dimensions_of_bonding": 3, "is_polar": false, "nearest_neighbours_Å": {"Zn–Zn": 2.66, "Zn–Al": 2.67}, "neighbours": {"Zn1": "4 Zn at 2.66 Å and 6 Al (4 at 2.74 and 2 at 2.84 Å)", "Zn2": "5 Zn (2 at 2.66, 2 at 2.74 and 1 at 2.83 Å) and 5 Al (2 at 2.67, 2 at 2.69 and 1 at 3.01 Å)", "Al": "8 Zn at 2.67 to 3.01 Å and 2 Al at 2.75 Å"}, "lowest_mixture_of_other_formulas": [{"formula": "Zn", "share_of_atoms": 0.6}, {"formula": "Al", "share_of_atoms": 0.4}], "energy_above_that_mixture_meV_per_atom": 65}, "notes_on_the_results": {"notes": ["Another structure of this formula, one from Alexandria in space group R-3m, lies 38 meV per atom below the crystal. That structure has a formation energy of 0.027 eV per atom and 15.1 Å³ per atom, and is listed with 5 atoms in its primitive cell. On its own mesh of k-points, that structure's gap is zero in r²SCAN.", "No lower state came from starting with parallel spins."]}, "run_times": {"relaxation_and_ground_state": ["The learned potential PET-MAD, first guess at the structure, which DFT may not use (10 atoms): 24 s on 4 vCPUs (Intel Xeon).", "r²SCAN single point, 5 runs (10 atoms): from 15 s (75 k-points, spin-polarised) to 32 s (648 k-points) on 4 vCPUs (Intel Xeon), summing to 1.7 min.", "r²SCAN relaxation, 2 runs (10 atoms): 13 s (648 k-points, 5 steps) and 16 s (256 k-points, 16 steps) on 16 vCPUs (Intel Xeon).", "r²SCAN single point with band energies (10 atoms, 324 k-points, bands at 259 k-points): 10 s on 16 vCPUs (Intel Xeon).", "Together these used 19 vCPU-minutes."]}}